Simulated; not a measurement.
{"film": "amorphous InGaZnO₄", "defect": "an oxygen vacancy", "method": "Plane-wave PAW DFT in VASP 6.6.1, with the potentials In_d, Ga_d_GW, Zn, O and H, at 450 eV, in a periodic amorphous cell of about 72 metal atoms, made self-consistent at the one k-point (¼, ¼, ¼). Each run begins with a rough one in PBEsol, which in a charged cell gives a BRMIX warning, as it starts from neutral atoms. Every run is a single point at a structure that r²SCAN relaxed in our DFT code, in a cell that a learned potential had quenched. A defect's structure is a minimum from a search about one site. It needn't be the lowest there, nor its charge the stable one. The cell has one defect for about 100 O, and a uniform background cancels any charge. Its O are matched to the perfect film's by the least movement, which also names any vacant site, and a distance from the defect is from the nearest of that site and its H. r²SCAN and LAK are meta-GGAs, and HSE06 is a screened hybrid. A shift is a core electron's binding energy, as XPS sees it, less its element's mean in the perfect cell. An initial-state shift has no hole, and is that of the depth of r²SCAN's 1s level, for the metals too. A shift with the hole comes from the cost in total energy of taking an electron from one atom's O 1s, In 3d, Ga 2p or Zn 2p shell and out of the cell, while the valence electrons relax, without spin, and the atoms and the other core electrons are held. That cost less the 1s level's depth is set against its mean over eight O, or two atoms of that metal, drawn at random from the perfect cell, and the difference is added to the initial-state shift. A defect's cell is aligned with the perfect one on the levels of the half of the atoms that lie furthest from the defect. The atoms described are any hydroxyl's O, the nearest metal to any H on metal and, where electrons are trapped, the nearby metal or pair of metals whose spheres gain most s electrons in r²SCAN. Beside an H, those must also match the metals that hold the electrons in our DFT code. If that leaves no O or no metal, the most changed one is added, which is that within 4 Å whose 1s level the defect moves most, up or down. In, Ga and Zn count as bonded to O within 2.65, 2.35 and 2.5 Å, and to H within 2.45, 2.2 and 2.25, and H to O within 1.3.", "film's_making": "The film is modelled by 8 cubic, periodic and stoichiometric cells of 168 atoms, with no surface and no hydrogen of their own. A learned potential cooled each from a melt, at 10 K/ps from 1,900 to 700 K, at no pressure. r²SCAN relaxed the cells to zero pressure, though a cube keeps a shear stress of about 1 GPa, and aged them: it put a vacancy (neutral, and +2) or a proton at each O, or a hydride beside each metal atom, relaxed, undid that and relaxed again, and kept any form that was over 0.04 eV lower with no O–O or metal–metal bond. A wider search can still find lower ones. A sputtered or ALD film isn't made so, and its structure may differ.", "known_errors": "An initial-state shift can have the wrong sign beside a defect: in our first 450 or so defects, r²SCAN's hole added 0.4 to 1.0 eV at a hydroxyl, and took 0.3 to 1.0 eV from a metal with trapped electrons, 0.2 ± 0.1 from a hydride's metal and 0.1 ± 0.2 from an O beside a vacancy. Beside a charged defect that was alone, with no free carriers, the shifts would be roughly 0.2 eV higher for each positive charge and lower for each negative one, which can be 100% of them, and that isn't added. The few drawn atoms leave the zero of the shifts with a hole unsure by about 0.04 eV, or 8% of a shift of 0.5 eV. In five defects' cells, a cutoff of 600 eV or four k-points moved r²SCAN's shifts by at most 0.01 eV, or 2% of their mean size. Between gases, such shifts were within about 5% of those of PySCF with all electrons, though each metal had only two or three gases. No larger cell was tried, and no second code has repeated a film.", "lab_check": "Against hydroxyls' measured O 1s shifts in eight crystalline hydroxides and oxyhydroxides, r²SCAN's were 14% (0.16 eV) off on average, mostly too small, which passes our bar of 25%. LAK's and HSE06's were 12% off. In amorphous InGaZnO₄, ZnGa₂O₄ and ZnAl₂O₄, seven separations of O 1s from a metal's line, less the same in that metal's own oxide, were 92% (0.23 eV) off in r²SCAN, which misses that bar, though the sources themselves scatter by 0.1 to 0.3 eV. The shifts of metal–metal bonds in GaSe and InSe had the right sign and were 33% too small, but are too few for a test. No shift at a vacancy or a hydride was checked.", "series": "XPS shifts: oxygen vacancies in amorphous InGaZnO₄", "cell": {"name": "cell 6, site 132", "atoms_with_no_defect": "In24 Ga24 Zn24 O96", "side_Å": 12.75, "film's_density_g/cm³": 5.84}, "charge": "+2", "metals_about_the_vacant_site_in_the_perfect_film": "GaZn3", "atoms_within_4_Å_of_the_defect_or_described_below,_by_their_numbers_in_this_cell,_xyz_in_Å": "the vacant site: 0.00 0.00 0.00; Zn 71: -2.00 -0.74 -0.02; Zn 63: 0.08 0.66 -2.54; Zn 55: 1.66 -1.81 1.06; O 75: -2.37 1.31 0.22; Ga 45: -1.18 2.36 1.27; O 132: -0.14 -1.14 -2.69; O 112: -1.18 1.00 2.56; O 86: 1.66 1.36 2.17; O 134: -1.54 -2.52 -0.90; O 98: 0.67 -1.49 2.66; O 93: 1.44 -2.78 -0.67; O 150: 0.06 3.25 0.30; O 117: -1.54 1.80 -2.29; O 81: 1.25 2.18 -2.18; O 137: 3.28 -0.62 0.78; In 19: -1.44 -1.17 2.91; Ga 34: 3.13 1.24 1.11; O 72: -2.90 -1.60 1.48; Ga 41: -3.14 1.32 -1.52; O 125: -3.46 -0.50 -1.35; Zn 70: 2.90 0.98 -2.23; In 20: 1.67 -2.08 -2.81; O 76: 3.34 1.95 -0.59; Ga 39: -0.11 -3.89 -0.50", "about_this_form": ["A wider search in r²SCAN has since found a lower form at this site and charge."], "atoms": [{"line": "O 1s of atom 75", "is": "the most changed O within 4 Å", "neighbours_(and_how_many_O_each_metal_has)": "Ga at 1.90 Å (4 O), Ga at 1.90 Å (4 O), Zn at 2.09 Å (4 O), Zn at 2.20 Å (5 O)", "from_the_defect_Å": 2.72, "in_the_perfect_film": "Ga at 1.85 Å (4 O), Zn at 1.95 Å (5 O), Ga at 2.00 Å (5 O)", "moved_from_there_Å": 0.51, "initial-state_shift_in_r²SCAN_eV": 0.3, "of_which_the_change_from_the_perfect_film_eV": 0.84, "shift_with_the_hole_eV": {"r²SCAN": 0.29, "LAK": 0.3, "HSE06": 0.3}}, {"line": "Zn 2p of atom 71", "is": "the most changed metal within 4 Å", "neighbours": "O at 1.95, 1.99, 2.04 and 2.09 Å; nearest metal Ga at 2.78 Å", "from_the_defect_Å": 2.13, "in_the_perfect_film": "O at 1.94, 1.99, 1.99 and 1.99 Å; nearest metal Zn at 2.93 Å", "moved_from_there_Å": 0.39, "initial-state_shift_in_r²SCAN_eV": 0.69, "of_which_the_change_from_the_perfect_film_eV": 0.49, "shift_with_the_hole_eV": {"r²SCAN": 0.59, "LAK": 0.63, "HSE06": 0.67}}], "other_atoms_within_4_Å": {"columns": "the atom (and its neighbours), its distance from the defect in Å, its initial-state shift in r²SCAN, and the change in that from the perfect film, in eV", "rows": ["Zn 63 (4 O) 2.63 0.63 0.49", "Zn 55 (4 O) 2.67 0.49 0.29", "Ga 45 (4 O, was 5 O) 2.93 0.23 0.13", "O 132 (In2Zn) 2.93 -0.22 0.12", "O 112 (InGa2) 2.99 -0.16 0.13", "O 86 (GaZn2, was Ga2Zn2) 3.06 -0.34 -0.51", "O 134 (In2GaZn) 3.08 -0.22 0.11", "O 98 (InZn3) 3.12 0.33 0.25", "O 93 (In2GaZn) 3.20 0.56 0.05", "O 150 (In2Ga, was In2Ga2) 3.27 -0.09 0.00", "O 117 (In2GaZn) 3.29 0.53 0.15", "O 81 (InGaZn3) 3.32 0.42 0.20", "O 137 (InGaZn2) 3.43 0.77 0.06", "In 19 (5 O) 3.45 -0.02 0.13", "Ga 34 (4 O) 3.54 0.08 -0.13", "O 72 (In3Zn) 3.63 0.04 0.01", "Ga 41 (4 O) 3.72 0.20 0.30", "O 125 (In2GaZn) 3.75 0.11 0.00", "Zn 70 (4 O) 3.78 0.53 0.09", "In 20 (5 O) 3.88 0.37 0.06", "O 76 (Ga2Zn) 3.91 0.28 0.17", "Ga 39 (5 O) 3.93 0.19 0.08"]}, "initial-state_shifts_in_r²SCAN_of_the_cell's_95_O": {"mean_change_from_the_perfect_film_of_the_14_within_4_Å_eV": 0.11, "greatest_eV": {"here": 0.84, "at_the_same_sites_in_the_perfect_film": 0.78}, "number_over_+0.8_eV": {"here": 1, "at_the_same_sites_in_the_perfect_film": 0}}, "rough_addition_to_the_shifts_beside_the_defect_if_it_were_alone,_with_no_background_or_free_carriers,_as_a_point_charge_in_the_film's_calculated_static_permittivity_eV": 0.4, "mean_seconds_for_one_hole_on_16_vCPUs,_with_the_last_two_starting_from_r²SCAN's_orbitals": {"the start in PBEsol": 154, "r²SCAN": 296, "LAK": 336, "HSE06": 1787}, "run_times": ["r²SCAN ground state, with core levels and field gradients, in VASP, 2 runs (167 to 168 atoms): 497 to 933 s each on 16 vCPUs (AMD EPYC, Intel Xeon).", "single points with a core hole in r²SCAN, then LAK, then HSE06, in VASP, 2 runs (167 atoms): 2,269 to 2,880 s each on 16 vCPUs (AMD EPYC, Intel Xeon).", "LAK ground state, with core levels and field gradients, in VASP (167 atoms): 609 s on 16 vCPUs (AMD EPYC).", "HSE06 ground state, with core levels and field gradients, in VASP (167 atoms): 3,533 s on 16 vCPUs (AMD EPYC)."]}